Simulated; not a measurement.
{"formula": "Ba3Bi2(PO4)4", "space_group": "C2/c", "property": "point defect", "of": {"defect": "Cl on O's site", "site": ["O", "8f", 0.0737, 0.0889, 0.0467]}, "method": {"name": "HSE06 supercell at one k-point, with the atoms held where r²SCAN left them after a search in PBEsol, and corrected for its size", "program": "VASP 6.6.1, with our DFT code for the band gap and the permittivities, and pydefect 0.10.1 for the correction"}, "notes": ["Only the nearest neighbours are listed, so longer bonds may be left out.", "In such a compound of Bi, HSE06's gap may be too wide as well as too narrow, and the levels' depths err with it.", "The remaining notes are on the crystal's structure and ground state.", "With spin–orbit coupling a gap in r²SCAN is usually too narrow, so it needn't be nearer the real one than the gap without."], "caution": "Some of these results are doubtful; see the notes after them.", "structure": {"cell": {"a": 20.474, "b": 8.804, "c": 8.739, "beta": 109.99}, "sites": [["Ba", "4e", 0, 0.0548, 0.25], ["Ba", "8f", 0.2166, 0.0622, 0.7744], ["Bi", "8f", 0.0812, 0.4418, 0.6843], ["P", "8f", 0.1112, 0.2127, 0.9876], ["P", "8f", 0.1447, 0.3061, 0.4508], ["O", "8f", 0.0651, 0.319, 0.4031], ["O", "8f", 0.0737, 0.0889, 0.0467], ["O", "8f", 0.0795, 0.3736, -0.0034], ["O", "8f", 0.0949, 0.1934, 0.7987], ["O", "8f", 0.1695, 0.4263, 0.3517], ["O", "8f", 0.1733, 0.358, 0.6347], ["O", "8f", 0.1708, 0.1485, 0.4386], ["O", "8f", 0.1896, 0.2079, 0.0731]], "relaxed_in": "r²SCAN", "starting_structure": "a measured one from the Crystallography Open Database"}, "values": {"host_band_gap_eV": 5.54, "stable_charges": [1, -1], "transition_levels": [{"charges": "+1/-1", "above_valence_band_eV": 4.09, "below_conduction_band_eV": 1.44}]}, "ground_state": {"method": "r²SCAN", "program": "our DFT code", "energy_above_hull_meV_per_atom": 0, "magnetic_order": "none"}, "notes_on_the_results": {"notes": ["Charges from +1 to −1 were calculated, in a supercell of 100 atoms whose images lie 11.1 Å apart. There, at one mean-value k-point, away from Γ, VASP relaxed twelve defect structures with PBEsol, and then, with r²SCAN, the best at each charge that the defect held. A relaxation stops, often at its first step in the second functional, once it is predicted to gain under 4 meV more in the first or 8 meV in the second, and that gain is counted. One that runs out of steps may have up to 50 meV left. The size correction (after Kumagai and Oba) uses a static permittivity of 9 to 26 by axis. Of three sites it is on the one that is lowest at a charge of +1, by 0.26 and 1.10 eV in PBEsol. Its other charges were started only there, and on another site its levels may differ. Of the eight sites that O has, only three were calculated.", "VASP then ran HSE06 on four of the defect's structures and on the perfect cell, with the atoms held. Those are the states that were stable in r²SCAN or might become so, and the hybrid hasn't tested any other charge. The valence-band top is the perfect cell's highest level, moved by r²SCAN's step from its k-point to the true top, and the gap of 5.5 eV is HSE06's by our DFT code. These values leave out spin–orbit coupling, which narrows the ground state's gap by 0.78 eV.", "As the Fermi level rises through the gap, the defect's charge goes from +1 to −1. (+1/−1) lies 4.09 eV above the valence-band top and 1.44 eV below the conduction-band bottom. It takes more than one electron at once (negative U), and there the charge 0 lies 0.24 eV higher.", "Counting from the valence-band top, the study from r²SCAN's energies, in the same gap, has (+1/0) at 3.87 eV; (0/−1) unsettled at 4.40 eV. That study's energy at a charge of 0 isn't plain r²SCAN's, whose self-interaction tends to spread a carrier. The trapped electron's energy is taken from its orbital, as calculated in the same structure without that carrier.", "At a charge of +1, it has 1 P at 2.06 Å, where O had 1 P at 1.52 Å, and lies 0.4 Å off the site. At a charge of −1, it has 1 P at 2.10 Å and 1 Ba at 3.02 Å, where O had 1 P at 1.52 Å and 1 Ba at 2.71 Å, and lies 0.4 Å off the site, and 2 O atoms have moved 0.7 to 0.9 Å off their sites.", "With self-interaction taken out, the study in r²SCAN traps an electron 1.66 eV from the conduction-band bottom, at a charge of 0. Methods can differ by half an eV or more on such a carrier, even on one structure.", "The remaining notes are on the crystal's structure and ground state.", "The ground state's band edges weren't searched for again with spin–orbit coupling, so its gap with that may be too wide.", "Without spin–orbit coupling, a wide gap in r²SCAN of an oxide of Bi is typically within about 10% of the measured edge of absorption."], "on_the_method": {"known_error": "Twenty donors' levels were 0.13 eV from measured ones on average, but the eight deeper than 0.1 eV were 0.3 off and the worst 1.2."}}, "run_times": {"this_property": ["Our DFT code, r²SCAN single point (50 atoms, 16 k-points): 9 s on 16 vCPUs (AMD EPYC).", "Our DFT code, HSE06 single point with band energies (50 atoms, 9 k-points, bands at 2 k-points): 3.1 min on 16 vCPUs (AMD EPYC).", "Our DFT code, r²SCAN single point with band energies (50 atoms, 32 k-points, bands at 4 k-points): 10 s on 16 vCPUs (AMD EPYC).", "Our DFT code, r²SCAN DFPT Γ-point phonons, permittivity and Born charges with their ground state (50 atoms, 16 k-points, further k-points of its own for the field's response): 2.1 min on 16 vCPUs (AMD EPYC).", "pydefect, finite-size charge corrections, 22 runs: 2 to 4 s each on 4 vCPUs, summing to 53 s.", "Its runs, timed or not, include those on the perfect crystal, and the semilocal search for the defect's structures."]}}